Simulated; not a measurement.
{"formula": "CsSeCN", "space_group": "Pnma", "property": "point defect", "of": {"defect": "Cs vacancy"}, "method": {"name": "r²SCAN+rVV10 supercell at one k-point, searched from several starting structures in PBEsol, corrected for its size, and set against HSE06's band edges", "program": "VASP 6.6.1, with our DFT code for the band edges and the permittivity, and pydefect 0.10.1 for the correction"}, "notes": ["Charges from +1 to −3 were calculated, in a supercell of 48 atoms whose images lie 10.3 Å apart. There, at one mean-value k-point, away from Γ, VASP relaxed eleven defect structures with PBEsol, and then, with r²SCAN+rVV10, the best at each charge that the defect held. A relaxation stops, often at its first step in the second functional, once it is predicted to gain under 4 meV more in the first or 8 meV in the second, and that gain is counted. One that runs out of steps may have up to 50 meV left. The size correction (after Kumagai and Oba) uses a static permittivity of 4.5 to 5.8 by axis.", "The remaining notes are on the crystal's structure and ground state.", "The gap in r²SCAN+rVV10 is typically 20 to 30% too narrow, by our tests."], "caution": "Some of these results are doubtful; see the notes after them.", "structure": {"cell": {"a": 8.086, "b": 6.3, "c": 8.483}, "sites": [["Cs", "4c", 0.1803, 0.25, 0.1147], ["C", "4c", 0.1828, 0.25, 0.5564], ["N", "4c", 0.2968, 0.25, 0.4703], ["Se", "4c", 0.0156, 0.25, 0.6939]], "relaxed_in": "r²SCAN+rVV10", "starting_structure": "a calculated one from the Open Quantum Materials Database"}, "values": {"stable_charges": null, "transition_levels": null, "formation_energy_with_fermi_level_at_valence_band_top_eV": null, "formation_energy_with_fermi_level_in_mid_gap_eV": null}, "ground_state": {"method": "r²SCAN+rVV10", "program": "our DFT code", "energy_above_hull_meV_per_atom": 125, "magnetic_order": "none"}, "notes_on_the_results": {"notes": ["The band edges are HSE06's, by our DFT code, 4.9 eV apart. Aligned by the mean electrostatic potential, HSE06's valence-band top lies 0.34 eV below r²SCAN+rVV10's, and its conduction-band bottom 0.37 eV above r²SCAN+rVV10's, whose gap is 4.22 eV with the supercell's settings. Unless it is said below, a deep level stays put while those edges move, so its depth changes by that edge's shift.", "The defect's levels aren't settled, since at a charge of −3 the whole cell rearranged. Started from the same rearrangement, the perfect supercell gains nothing that matters in PBEsol, so the rearrangement is the defect's own, and reaches too far for this cell.", "The study goes on without counting those runs of the defect, so none of the numbers below is settled. That leaves no calculated state at a charge of −3, though one there may be stable. It may lie far lower, so any formation energy below may be far too high, and any charge beyond those that were calculated is a guess. As the Fermi level rises through the gap, the defect's charge goes from 0 to −1, then −2. (0/−1) lies 1.27 eV above the valence-band top and 3.66 eV below the conduction-band bottom: its hole traps itself on a pair of Se that were 4.16 Å apart. That comes from the closed shell's own orbital, counted from the band edge, which avoids the self-interaction that spreads such a carrier. This level moves with that edge, so HSE06's shift is no part of its depth. (−1/−2) lies 4.18 eV above the valence-band top and 0.75 eV below the conduction-band bottom.", "At a charge of −1, its 4 nearest N (at first 3.16 to 3.39 Å away) move about 0.1 Å outwards, its 3 nearest C (at first 3.38 to 3.75 Å away) move about 0.05 Å outwards, and its 2 nearest Se (at first 3.77 to 3.81 Å away) move about 0.05 Å outwards. At a charge of −2, with one unpaired electron and 95% of the atoms' spin on one Se, one C and one N, its 4 nearest N (at first 3.16 to 3.39 Å away) move about 0.15 Å outwards, its 3 nearest C (at first 3.38 to 3.75 Å away) move about 0.05 Å outwards, and its 2 nearest Se (at first 3.77 to 3.81 Å away) move about 0.05 Å outwards. At a charge of 0 the defect has the trapped hole. It is shared by two Se, which close from 4.16 to 3.20 Å and hold 42% and 35% of its orbital.", "Formation energy, not settled: 0.98 eV with the Fermi level in mid-gap (2.17 eV at the valence-band top and −2.23 eV at the conduction-band bottom), with a chemical potential, counted from the element at 0 K, of −2.01 eV for Cs, in equilibrium with solid Cs₂Se₂ (structure by analogy) and solid Cs₂Se₃ from the Materials Project. By these energies the crystal can't form from N₂ at 1000 K and 1 bar (−1.03 eV for N), so, of the growths that its competing phases allow, the one that needs the least of that gas is taken, whether or not it is the best. Under the conditions that favour it least, it costs 0.33 eV more. Where the energy is below zero, the defect would form until it had moved the Fermi level. These energies put the crystal 113 meV per atom above its competing phases of other formulas, so it is taken as level with them, which narrows the chemical potentials' range or fixes them.", "At a charge of 0 the defect can capture an electron from the conduction-band bottom, which frees 3.66 eV. Its luminescence isn't settled, since its levels aren't, so these numbers are only for information. The atoms then move, by 10.1 amu^½ Å in mass-weighted distance, and give 0.89 eV to phonons, so the emission peaks at 2.77 eV. Of that relaxation, 0.25 eV is the correction for the cell's size, mostly for the ions' polarisation beyond it. The motion and its forces are only those within the cell. By the forces that set off that motion, the phonons' mean energy is 42 meV, and so the Huang–Rhys factor is 21. That makes the band 0.46 eV wide at half its height in the cold, and 0.56 eV at 300 K. The two states' parabolas cross 2.2 eV up, which is the classical barrier to capture without light. Any error in HSE06's gap passes into these energies.", "At a charge of −3 at least one starting structure didn't settle, or rearranged the whole cell, and is left out.", "These further numbers aren't settled. A state at a charge of −3 isn't counted, since the whole cell rearranged. If it is counted, then by r²SCAN+rVV10's own states, at +1, 0, −1, −2 and −3, without the trapped one, (−2/−3) lies 0.60 eV below the conduction-band bottom."], "on_the_method": {"known_error": "This sort of defect wasn't checked systematically, but donors' levels deeper than 0.1 eV were 0.4 eV from measured ones on average, and anion vacancies' 0.6 eV; formation energies were 0.5 eV off for Schottky and Frenkel pairs, nearly all in halides, and a like calculation of neutral oxygen vacancies was 0.8 eV off."}}, "run_times": {"this_property": ["Our DFT code, r²SCAN single point, 2 runs (16 atoms): 10 s (24 k-points) and 20 s (96 k-points) on 4 vCPUs (AMD EPYC).", "Our DFT code, r²SCAN single point with band energies (16 atoms, 24 k-points, bands at 58 k-points): 13 s on 16 vCPUs (AMD EPYC).", "Our DFT code, r²SCAN single point with band energies, 3 runs (16 atoms, 24 k-points): from 13 s (bands at 17 k-points) to 22 s (bands at 28 k-points) on 4 vCPUs (AMD EPYC), summing to 49 s.", "Our DFT code, HSE06 single point with band energies (16 atoms, 3×3×3 k-mesh, bands at 2 k-points): 1.8 min on 16 vCPUs (AMD EPYC).", "Our DFT code, r²SCAN single point with band energies (16 atoms, 54 k-points, bands at 4 k-points): 22 s on 4 vCPUs (AMD EPYC).", "Our DFT code, r²SCAN DFPT Γ-point phonons, permittivity and Born charges with their ground state (16 atoms, 24 k-points, further k-points of its own for the field's response): 46 s on 16 vCPUs (AMD EPYC).", "pydefect, finite-size charge corrections, 25 runs: 2 to 5 s each on 4 vCPUs, summing to 78 s.", "Its runs, timed or not, include those on the perfect crystal, and any on an element, but not those behind its hull of competing phases."]}}